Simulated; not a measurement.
{"formula": "LaY7O12", "space_group": "C2/c", "property": "lattice thermal conductivity", "of": {"temperature_K": 300}, "method": {"name": "the phonons' Boltzmann equation with three-phonon, four-phonon and isotope scattering, and wave-like tunnelling between branches, on forces from r²SCAN", "program": "The DFT code, phono3py 4.13 and FourPhonon 1.3, with our own scripts for the force constants", "known_error": "In our test of r²SCAN near 300 K on 44 crystals that are bonded in three dimensions, it lay typically 13% above single crystals' measured values and 50% above polycrystals', and one in ten was off by a factor of 2."}, "notes": ["The conductivity is the ordered model's. Scattering by disorder is left out, so the disordered alloy's may be several times lower, above all where it mixes unlike masses.", "The conductivity is a mean over directions, for the perfect lattice as it is at 0 K, whether or not that survives to this temperature.", "The force constants were fitted to the forces in 70 randomly displaced supercells, with Born charges found by perturbation theory with r²SCAN.", "The strongest bonds set the cubic forces' share, which says little of a loosely held atom.", "The carriers' medians are weighted by the heat that each mode carries, and that of the free path needn't be the product of the other two. These medians follow whichever modes still carry the heat, so more scattering can raise them.", "Branches are counted from the lowest at each wavevector.", "The phonons' mesh has 150 wavevectors, and a listed mode's share of the heat is that of all its equivalent wavevectors together. The modes nearest Γ also stand for the longer waves that the mesh misses, so their shares, and those of the lowest frequencies, depend on the mesh.", "Tunnelling between branches is in the conductivity, and is left out of the shares of the heat and of the medians. Tunnelling isn't calculated again for any figure in grains, with one isotope or without four-phonon scattering.", "The grains' walls are taken to scatter every phonon.", "Wavevectors q are in the reciprocal axes of the conventional cell.", "The remaining notes are on the crystal's structure and ground state.", "The gap in r²SCAN is typically 20 to 30% too narrow, by our tests."], "values": {"conductivity_W_per_m_K": 7.9, "conductivity_by_axis_W_per_m_K": {"a": 7.9, "b": 8.0, "c": 8.0}, "isotopically_pure_conductivity_W_per_m_K": 7.9, "conductivity_in_100_nm_grains_W_per_m_K": 4.3, "lattice_thermal_diffusivity_mm2_per_s": 3.6, "isochoric_heat_capacity_MJ_per_m3_K": 2.21, "heat_carriers": {"median_free_path_nm": 110, "median_speed_km_per_s": 3.2, "median_lifetime_ps": 29, "percent_of_heat_capacity_that_carries_half_the_heat": 0.45}, "frequency_below_which_heat_is_carried_cm-1": {"50%": 53, "90%": 147}, "percent_of_heat_by_frequency_cm-1": {"0 to 40": 33, "40 to 60": 24, "60 to 80": 16, "80 to 100": 10, "100 to 120": 4, "120 to 140": 4, "140 to 160": 2, "160 to 180": 2, "180 to 200": 2, "over 200": 4}, "percent_of_heat_by_branch": {"1": 27, "2": 23, "3": 19, "4": 5, "5": 3, "6": 3, "7 to 120": 20}, "modes_that_carry_the_most_heat": [{"branch": 3, "at": "q = (0, 1/5, 0)", "equivalent_wavevectors": 2, "frequency_cm-1": 40, "speed_km_per_s": 6.3, "lifetime_ps": 73, "percent_of_heat": 5.0}, {"branch": 3, "at": "q = (1/3, 0, −1/5)", "equivalent_wavevectors": 2, "frequency_cm-1": 50, "speed_km_per_s": 6.3, "lifetime_ps": 41, "percent_of_heat": 3.7}, {"branch": 3, "at": "q = (0, 0, 1/5)", "equivalent_wavevectors": 2, "frequency_cm-1": 58, "speed_km_per_s": 6.4, "lifetime_ps": 29, "percent_of_heat": 3.2}, {"branch": 1, "at": "q = (1/3, 0, −1/5)", "equivalent_wavevectors": 2, "frequency_cm-1": 24, "speed_km_per_s": 3.2, "lifetime_ps": 140, "percent_of_heat": 3.1}, {"branch": 3, "at": "q = (1/3, 1/5, −1/5)", "equivalent_wavevectors": 4, "frequency_cm-1": 65, "speed_km_per_s": 5.9, "lifetime_ps": 22, "percent_of_heat": 2.8}, {"branch": 3, "at": "q = (1/3, 0, 0)", "equivalent_wavevectors": 2, "frequency_cm-1": 66, "speed_km_per_s": 5.8, "lifetime_ps": 31, "percent_of_heat": 2.5}, {"branch": 2, "at": "q = (0, 1/5, 1/5)", "equivalent_wavevectors": 4, "frequency_cm-1": 35, "speed_km_per_s": 3.1, "lifetime_ps": 60, "percent_of_heat": 2.5}, {"branch": 1, "at": "q = (1/3, 1/5, −1/5)", "equivalent_wavevectors": 4, "frequency_cm-1": 31, "speed_km_per_s": 3.1, "lifetime_ps": 70, "percent_of_heat": 2.5}], "heat_capacity_weighted_anharmonic_linewidth_percent_of_frequency": 1.5, "cubic_forces_at_classical_thermal_displacements_percent_of_harmonic": 14, "four_phonon_percent_of_heat_carrying_phonons_scattering": 3, "tunnelling_percent_of_conductivity": 8}, "structure": {"cell": {"a": 15.083, "b": 10.706, "c": 10.697, "beta": 134.75}, "sites": [["La", "4a", 0, 0, 0], ["Y", "4b", 0, 0.5, 0], ["Y", "4e", 0, 0.2235, 0.25], ["Y", "4e", 0, 0.7151, 0.25], ["Y", "8f", 0.2194, 0.2513, 0.721], ["Y", "8f", 0.2463, 0.4982, 0.5269], ["O", "8f", 0.0967, 0.3718, 0.4577], ["O", "8f", 0.1067, 0.1333, 0.7555], ["O", "8f", 0.1278, 0.3584, 0.0296], ["O", "8f", 0.1333, 0.1453, 0.2381], ["O", "8f", 0.1407, 0.404, 0.7699], ["O", "8f", 0.1463, 0.107, 0.5146]], "relaxed_in": "r²SCAN", "starting_structure": "an ordered model of a disordered alloy, made by putting other elements into a structure from the Materials Project or the Crystallography Open Database and relaxing it with the learned potential PET-OMat"}, "ground_state": {"method": "r²SCAN", "program": "dft", "energy_above_hull_meV_per_atom": 13, "magnetic_order": "none"}, "notes_on_the_results": {"notes": ["The conductivity would be 3% higher without four-phonon scattering, and unchanged in the relaxation-time approximation.", "Our own correction for the longest sound waves, which phono3py's mesh samples poorly, gives 18% of the conductivity.", "A separate calculation of its harmonic spectrum, by frozen waves, found no imaginary mode at its own wavevectors."]}, "run_times": {"this_property": ["Drawing of randomly displaced supercells: 6 s on 4 vCPUs (AMD EPYC).", "r²SCAN single point, 74 runs: from 17 s (160 atoms, 2 k-points) to 66 s (200 atoms, 4 k-points) on 16 vCPUs (AMD EPYC), summing to 39 min.", "r²SCAN DFPT permittivity and Born charges with their ground state (40 atoms, 24 k-points, further k-points of its own for the field's response): 39 s on 16 vCPUs (AMD EPYC).", "phono3py and FourPhonon, phonon Boltzmann transport with three-phonon scattering and randomly sampled four-phonon processes, after a fit of force constants to given forces (40 atoms, 150 three-phonon q-points): 17 min on 16 vCPUs (Intel Xeon).", "Together these used 15 vCPU-hours."]}}